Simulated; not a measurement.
{"formula": "Y4NiPd3", "space_group": "Pmm2", "property": "Bader charges", "method": {"name": "r²SCAN, with Bader's analysis of the density", "program": "our DFT code", "known_error": "In our tests on over 100 crystals, our DFT code's and VASP's mean charges of an element differed by 0.01 e in the median, and by about 0.3 e at most, in perchlorates, where our DFT code's match a calculation with all the electrons."}, "notes": ["Sites are numbered by element in the order of the structure's list, and are given only where an element's atoms differ by 0.05 e or more.", "A Bader charge is not an oxidation state: in a salt it's usually smaller, and in an alloy it also counts how the atoms share the space.", "Our own script averages the atoms' charges, and gives any maximum of the density on a bond between two like atoms of a non-metal or metalloid to those atoms.", "Electrons between the atoms, as in an electride, count as an atom's unless the density has a maximum there."], "values": {"mean_charges_e": {"Y": 1.61, "Ni": -1.47, "Pd": -1.66}, "charges_of_unlike_sites_e": {"Y1": 1.61, "Y2": 1.65, "Y3": 1.61, "Y4": 1.57, "Pd1": -1.72, "Pd2": -1.62, "Pd3": -1.64}, "mean_basin_volumes_Å3": {"Y": 16.4, "Ni": 24.4, "Pd": 28.0}}, "structure": {"cell": {"a": 3.743, "b": 4.486, "c": 10.374}, "sites": [["Y", "1a", 0, 0, 0], ["Y", "1b", 0, 0.5, 0.2842], ["Y", "1c", 0.5, 0, 0.5143], ["Y", "1d", 0.5, 0.5, 0.782], ["Ni", "1a", 0, 0, 0.7248], ["Pd", "1b", 0, 0.5, 0.5669], ["Pd", "1c", 0.5, 0, 0.2309], ["Pd", "1d", 0.5, 0.5, 0.0605]], "relaxed_in": "r²SCAN", "starting_structure": "a calculated one from the Alexandria database"}, "ground_state": {"method": "r²SCAN", "program": "our DFT code", "energy_above_hull_meV_per_atom": 11, "magnetic_order": "none"}, "run_times": {"this_property": ["Our DFT code, r²SCAN single point with Bader charges (8 atoms, 504 k-points): 76 s on 4 vCPUs (Intel Xeon)."]}}